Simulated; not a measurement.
{"formula": "WMoTe2Se2", "space_group": "P3m1", "property": "effective masses", "method": {"name": "r²SCAN+rVV10 without spin–orbit coupling or phonons, as the bare bands' conductivity masses, averaged over each edge's carriers at 300 K", "program": "The DFT code and BoltzTraP2 26.3.1", "known_error": "In our tests against HSE06 with spin–orbit coupling, r²SCAN's mean masses were 8% off for the electrons of 12 semiconductors and 13% off for the holes of nine, which were mostly too light."}, "notes": ["A carrier's mass is the harmonic mean over directions.", "The distance to the next band is the least at one k-point, among the states within 0.1 eV of the edge.", "Spin–orbit coupling on its heavy atoms can change the masses markedly.", "Values are capped at 50 mₑ. A heavier mass is only rough, and the interpolation's noise can make it far too light.", "Coordinates of k are in the reciprocal axes of the conventional cell.", "The remaining notes are on the crystal's structure and ground state.", "Without spin–orbit coupling, a narrow gap in r²SCAN+rVV10 of a compound of Sb, Te, Hg or Tl can be too wide as well as too narrow."], "caution": "The crystal's structure or ground state is in some doubt; see the notes after the results.", "values": {"electron_mass_mₑ": 0.63, "electron_masses_by_direction_mₑ": {"in the ab plane": 0.6, "along c": 0.7}, "electron_density_of_states_mass_mₑ": 2.0, "effective_density_of_conduction_states_at_300_K_per_cm3": 7.3e+19, "conduction_bottom_at": "near k = (0.19, 0.2, 0.01)", "distance_to_the_next_conduction_band_eV": 0.25, "hole_mass_mₑ": 1.2, "hole_masses_by_direction_mₑ": {"in the ab plane": 0.77, "along c": "over 50"}, "hole_density_of_states_mass_mₑ": 1.6, "effective_density_of_valence_states_at_300_K_per_cm3": 5.1e+19, "valence_top_at": "Γ", "distance_to_the_next_valence_band_eV": 0.68}, "structure": {"cell": {"a": 3.419, "c": 13.681}, "sites": [["W", "1a", 0, 0, 0], ["Mo", "1b", "1/3", "2/3", 0.4687], ["Te", "1a", 0, 0, 0.6041], ["Te", "1b", "1/3", "2/3", 0.8643], ["Se", "1a", 0, 0, 0.3513], ["Se", "1b", "1/3", "2/3", 0.1178]], "relaxed_in": "r²SCAN+rVV10", "starting_structure": "a calculated one from the Alexandria database"}, "ground_state": {"method": "r²SCAN+rVV10", "program": "dft", "energy_above_hull_meV_per_atom": 52, "magnetic_order": "none"}, "notes_on_the_results": {"notes": ["Holes, whose edge lies at Γ: 0.77 mₑ in the ab plane and 120 along c, with a harmonic mean of 1.15. Their density-of-states mass, with all bands and valleys, is 1.61 mₑ. At the edge's own wavevector, the next band lies 1.12 eV lower. Among the states within 0.1 eV of the edge, that vertical distance falls to about 0.68 eV.", "The remaining notes are on the crystal's structure and ground state.", "Another structure of this formula, one from the Materials Project in space group P-3m1, lies 18 meV per atom below the crystal."]}, "run_times": {"this_property": ["r²SCAN+rVV10 single point with band energies, 2 runs (6 atoms, 225 k-points): 9 s (bands at 1 k-point) and 14 s (bands at 50 k-points) on 4 vCPUs (AMD EPYC).", "r²SCAN+rVV10 single point with band energies, 4 runs (6 atoms, 225 k-points): from 10 s (bands at 320 k-points) to 14 s (bands at 269 k-points) on 16 vCPUs, summing to 49 s.", "BoltzTraP2, band interpolation and Boltzmann transport (6 atoms, 3 bands, 519 irreducible k-points): 7 s on 4 vCPUs (AMD EPYC).", "Together these used 15 vCPU-minutes."]}}